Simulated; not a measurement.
{"formula": "EuPd2Si2", "space_group": "I4/mmm", "property": "the optical frequencies, with the atoms that move in each", "method": {"name": "lattice dynamics at Γ, starting from the crystal as relaxed in PBE", "program": "our DFT code", "run_in": "PBE", "as_run": ["Our DFT code calculated the vibrations at Γ by perturbation theory in PBE, for the relaxed crystal, in its magnetic order."], "in_general": "The harmonic frequencies at the zone centre of the primitive cell are calculated in the ground state's own method and magnetic order, for a metal or an insulator. They leave out the longitudinal shift, anharmonicity and the rest of the zone, so they can't show that a crystal is stable. Against 15 or more crystals' measurements, r²SCAN's and HSE06's highest frequency was typically 2 or 3% off, more if soft. Our DFT code gives the force constants, or VASP the forces on displaced atoms, from which our own scripts take them. The scripts impose the crystal's symmetry and the acoustic sum rule, and find the modes."}, "notes": ["Our DFT code calculated the vibrations at Γ by perturbation theory in PBE, for the relaxed crystal, in its magnetic order."], "values": {"lowest_optical_vibration_at_Γ_in_cm⁻¹": 106, "highest_vibration_at_Γ_without_the_longitudinal_shift_in_cm⁻¹": 354}, "structure": {"cell": {"a": 4.237, "c": 10.017}, "sites": [["Eu", "2a", 0, 0, 0], ["Pd", "4d", 0, 0.5, 0.25], ["Si", "4e", 0, 0, 0.3796]], "relaxed_in": "PBE", "starting_structure": "a calculated one from the Materials Project"}, "notes_on_the_results": {"notes": ["Optical vibrations at Γ in cm⁻¹, each with the element that has the largest share of its kinetic energy: 106 (×2, 62% Eu), 111 (100% Pd), 114 (×2, 90% Pd), 130 (64% Eu), 253 (81% Si), 268 (×2, 85% Si), 281 (×2, 90% Si), 354 (100% Si).", "Each element's frequency in cm⁻¹, if one of its atoms moved in every primitive cell, all in step, with the other atoms held, as a root mean square over sites and directions: Eu 96, Pd 126 and Si 273. The root mean square of all the frequencies at Γ, with the three acoustic ones as zero, is 195 cm⁻¹."]}, "run_times": {"this_calculation": ["Our DFT code, PBE DFPT Γ-point phonons with their ground state (10 atoms, 486 k-points, spin-polarised): 13 min on 16 vCPUs (Intel Xeon)."]}}